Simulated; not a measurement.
{"formula": "Ag2CdSiS4", "space_group": "Pmn2_1", "property": "point defect", "of": {"defect": "N on S's site", "site": ["S", "2a", 0, 0.3945, 0.8677]}, "method": {"name": "DD-RSH-CAM supercell at one k-point, with the atoms held where r²SCAN left them after a search in PBEsol, and corrected for its size", "program": "VASP 6.6.1, with our DFT code for the band gap and the permittivities, and pydefect 0.10.1 for the correction", "known_error": "Four deep acceptors' levels were 0.4 to 1.2 eV deeper than measured."}, "notes": ["VASP then ran DD-RSH-CAM on four of the defect's structures and on the perfect cell, with the atoms held. Those are the states that were stable in r²SCAN or might become so, and the hybrid hasn't tested any other charge. The valence-band top is the perfect cell's highest level, moved by r²SCAN's step from its k-point to the true top, and the gap of 2.7 eV is DD-RSH-CAM's by our DFT code. DD-RSH-CAM's share of exact exchange falls from 100% at short range to 17% at long range, which is the inverse of the crystal's electronic permittivity, and is half way between at 0.4 Å.", "Only the nearest neighbours are listed, so longer bonds may be left out.", "The remaining notes are on the crystal's structure and ground state.", "r²SCAN puts Cu's and Ag's filled d levels too high, so such a compound's gap is typically 0.6 to 1.1 eV too narrow, and can close."], "structure": {"cell": {"a": 7.649, "b": 7.043, "c": 6.607}, "sites": [["Ag", "4b", 0.2397, 0.1732, 0], ["Cd", "2a", 0, 0.3631, 0.4813], ["Si", "2a", 0, 0.6766, 0.9833], ["S", "2a", 0, 0.3945, 0.8677], ["S", "2a", 0, 0.6814, 0.3056], ["S", "4b", 0.2263, 0.828, 0.8799]], "relaxed_in": "r²SCAN", "starting_structure": "a calculated one from the Materials Cloud three-dimensional crystals database, as copied in the data set Massive Atomic Diversity"}, "values": {"host_band_gap_eV": 2.74, "stable_charges": [1, 0, -1], "transition_levels": [{"charges": "+1/0", "above_valence_band_eV": 0.43, "below_conduction_band_eV": 2.31}, {"charges": "0/-1", "above_valence_band_eV": 0.92, "below_conduction_band_eV": 1.82}]}, "ground_state": {"method": "r²SCAN", "program": "our DFT code", "energy_above_hull_meV_per_atom": 0, "magnetic_order": "none"}, "notes_on_the_results": {"notes": ["Charges from +1 to −1 were calculated, in a supercell of 48 atoms whose images lie 9.7 Å apart. There, at one mean-value k-point, away from Γ, VASP relaxed ten defect structures with PBEsol, and then, with r²SCAN, the best at each charge that the defect held. A relaxation stops, often at its first step in the second functional, once it is predicted to gain under 4 meV more in the first or 8 meV in the second, and that gain is counted. One that runs out of steps may have up to 50 meV left. The size correction (after Kumagai and Oba) uses a static permittivity of 8.1 to 9.3 by axis. Of three sites it is on the one that is lowest at a charge of −1, by 0.02 and 0.13 eV in PBEsol. Its other charges were started only there, and on another site its levels may differ.", "As the Fermi level rises through the gap, the defect's charge goes from +1 to 0, then −1. (+1/0) lies 0.43 eV above the valence-band top and 2.31 eV below the conduction-band bottom. (0/−1) lies 0.92 eV above the valence-band top and 1.82 eV below the conduction-band bottom.", "Counting from the valence-band top, the study from r²SCAN's energies, in HSE06's gap of 2.2 eV, has (0/−1) at 0.72 eV. That puts (0/−1) 1.48 eV below HSE06's conduction-band bottom.", "At a charge of −1, it has 1 Si at 1.67 Å, 1 Cd at 2.17 Å and 2 Ag at 2.24 Å, where S had 1 Si at 2.13 Å, 2 Ag at 2.56 Å and 1 Cd at 2.56 Å. At a charge of 0, with one unpaired electron and 55% of the atoms' spin on one N, it has 1 Si at 1.72 Å, 2 Ag at 2.18 Å and 1 Cd at 2.26 Å, where S had 1 Si at 2.13 Å, 2 Ag at 2.56 Å and 1 Cd at 2.56 Å. At a charge of +1, it has 1 Si at 1.73 Å, 1 S at 1.87 Å, 1 Cd at 2.29 Å and 1 Ag at 2.34 Å, where S had 1 Si at 2.13 Å, 2 Ag at 2.56 Å and 1 Cd at 2.56 Å, and lies 0.9 Å off the site, and one S atom has moved 0.9 Å towards the defect's site."]}, "run_times": {"this_property": ["Our DFT code, r²SCAN DFPT permittivity and Born charges with their ground state (16 atoms, 48 k-points, further k-points of its own for the field's response): 63 s on 16 vCPUs (AMD EPYC).", "Our DFT code, RPA@r²SCAN dielectric matrix at one q-point with its ground state (16 atoms, 2 k-points, 1,485 empty bands, 150 eV screening cutoff): 40 s on 16 vCPUs (AMD EPYC).", "Our DFT code, DD-RSH-CAM single point (16 atoms, 36 k-points): 2.2 min on 16 vCPUs (AMD EPYC).", "Our DFT code, r²SCAN single point (16 atoms, 36 k-points): 16 s on 4 vCPUs (AMD EPYC).", "Our DFT code, HSE06 single point (16 atoms, 36 k-points): 73 s on 16 vCPUs (AMD EPYC).", "Our DFT code, r²SCAN single point with band energies (16 atoms, 54 k-points, bands at 4 k-points): 20 s on 4 vCPUs (AMD EPYC).", "Our DFT code, r²SCAN DFPT Γ-point phonons, permittivity and Born charges with their ground state (16 atoms, 48 k-points, further k-points of its own for the field's response): 98 s on 16 vCPUs (AMD EPYC).", "pydefect, finite-size charge corrections, 16 runs: 2 to 4 s each on 4 vCPUs, summing to 37 s.", "Its runs, timed or not, include those on the perfect crystal, and the semilocal search for the defect's structures."]}}